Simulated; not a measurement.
{"formula": "YMoB4", "space_group": "Pbam", "property": "self-trapping of a carrier as a small polaron", "of": {"carrier": "hole"}, "method": {"name": "r²SCAN supercell at one k-point, searched from several distortions in PBEsol, with the carrier's self-interaction avoided by taking its energy from an orbital of the distorted, neutral cell and its forces from a run with a twentieth of it, and corrected for the cell's size", "program": "VASP 6.6.1, with our DFT code for the permittivities, and pydefect 0.10.1 for the correction", "known_error": "In 34 cases in oxides and halides, of which only three were free holes, it agreed with measurement on whether a carrier traps itself."}, "notes": ["A starting distortion around a single atom was calculated for Mo and B, and for no other element.", "The remaining notes are on the crystal's structure and ground state.", "In an intermetallic compound, boride, carbide or silicide of a transition metal, the gap in r²SCAN can be too wide as well as too narrow."], "values": {"trapping_energy_eV": 0.0}, "structure": {"cell": {"a": 6.024, "b": 11.638, "c": 3.623}, "sites": [["Y", "4g", 0.1272, 0.1496, 0], ["Mo", "4g", 0.1285, 0.417, 0], ["B", "4h", 0.0241, 0.6933, 0.5], ["B", "4h", 0.1138, 0.5473, 0.5], ["B", "4h", 0.1339, 0.9682, 0.5], ["B", "4h", 0.2141, 0.8142, 0.5]], "relaxed_in": "r²SCAN", "starting_structure": "a measured one from the Crystallography Open Database"}, "ground_state": {"method": "r²SCAN", "program": "our DFT code", "energy_above_hull_meV_per_atom": 0, "magnetic_order": "none"}, "notes_on_the_results": {"notes": ["The supercell has 96 atoms, and its images lie 9.4 Å apart. In that cell, at one mean-value k-point, away from Γ, VASP relaxed four starting distortions with PBEsol, in which none bound the hole, and then the likeliest of them with r²SCAN. In r²SCAN, at that k-point, the undistorted cell's highest filled orbital is 79% on Mo, 13% on B and 8% on Y, counting only what lies within spheres about the atoms. The hole's level is the energy of the highest filled orbital of the distorted, neutral cell.", "A localised hole is only metastable, and costs 0.37 eV more than a free one at the valence-band top. So the trapping energy is given as 0. Its level lies 0.30 eV below that edge, and the distortion costs 0.07 eV.", "16% of its orbital is on one Mo, with 47% in all on three more Mo, up to 4.4 Å away. The first Mo's 10 bonds to B, of 2.36 to 2.40 Å, change by between −0.01 and +0.01 Å, and its bond to Mo, of 2.49 Å, lengthens by 0.02 Å.", "These energies already include pydefect's correction for the cell's small size, mostly for the ions' polarisation beyond it. It lowers the hole's energy by 0.01 eV and deepens its level by 0.03 eV, but those parts depend on the supercell, and only the totals belong to the crystal. The correction uses a high-frequency permittivity of 24 to 27 by axis, and a static permittivity of 29 to 34 by axis, from our DFT code's perturbation theory with r²SCAN. That functional gives this crystal a direct gap of only 0.46 eV, so the permittivity is a rough one, from a coarse k-mesh that avoids the points of high symmetry."]}, "run_times": {"this_property": ["Our DFT code, r²SCAN single point (24 atoms, 32 k-points): 6 s on 4 vCPUs (AMD EPYC 9R45).", "Our DFT code, r²SCAN DFPT permittivity and Born charges with their ground state (24 atoms, 30 k-points): 3.0 min on 16 vCPUs (Intel Xeon).", "Our DFT code, r²SCAN DFPT Γ-point phonons with their ground state (24 atoms, 30 k-points): 32 min on 16 vCPUs (Intel Xeon).", "pydefect, finite-size charge corrections: 8 s on 4 vCPUs (Intel Xeon)."]}}